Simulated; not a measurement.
{"formula": "Rb2AuInBr6", "space_group": "P1", "property": "electric field gradients and quadrupole couplings", "method": {"name": "r²SCAN+rVV10", "program": "dft", "known_error": "These runs use's own PAW data, which differ from the ground state's."}, "notes": ["The gradients are for atoms at rest. Vzz is the tensor's principal value of largest size. A coupling is the size of eQVzz/h, for the isotope's tabulated quadrupole moment Q (Stone, IAEA, INDC(NDS)-0833, 2021). A site's number counts its element's sites in the structure's order.", "Spin–orbit coupling is left out, which can move the gradients at and beside Au and In. In our tests it moved some heavy elements' by next to nothing, and Bi's in Bi₂Se₃ by over half.", "The remaining notes are on the crystal's structure and ground state.", "In our tests on compounds of Rh, Ir, Pd, Pt or Au with oxygen or a halogen, the gap in r²SCAN+rVV10 was typically 30 to 50% narrower than HSE06's, which may itself be too wide."], "caution": "The crystal's structure or ground state is in some doubt; see the notes after the results.", "structure": {"cell": {"a": 7.605, "b": 7.666, "c": 7.789, "alpha": 61.67, "beta": 63.19, "gamma": 59.08}, "sites": [["Rb", "1a", 0, 0, 0], ["Rb", "1a", 0.5475, 0.4854, 0.4721], ["Au", "1a", 0.2783, 0.0228, 0.2338], ["In", "1a", 0.7766, 0.706, 0.7439], ["Br", "1a", 0.0665, 0.4461, 0.539], ["Br", "1a", 0.0329, 0.9663, 0.5659], ["Br", "1a", 0.4904, 0.5385, 0.9619], ["Br", "1a", 0.5261, 0.0639, 0.9019], ["Br", "1a", 0.5976, 0.9772, 0.4463], ["Br", "1a", 0.9594, 0.5242, 0.0365]], "relaxed_in": "r²SCAN+rVV10", "starting_structure": "a calculated one from the Alexandria database"}, "values": {"sites": {"Rb1": {"Vzz_1e21_V_per_m2": -1.45, "asymmetry": 0.44, "isotope": "87Rb", "quadrupole_coupling_size_MHz": 4.67, "highest_NQR_line_MHz": 2.41}, "Rb2": {"Vzz_1e21_V_per_m2": -1.9, "asymmetry": 0.13, "isotope": "87Rb", "quadrupole_coupling_size_MHz": 6.14, "highest_NQR_line_MHz": 3.08}, "Au": {"Vzz_1e21_V_per_m2": -36.4, "asymmetry": 0.23, "Vzz_axis": "towards a neighbouring Br", "isotope": "197Au", "quadrupole_coupling_size_MHz": 481, "highest_NQR_line_MHz": 243}, "In": {"Vzz_1e21_V_per_m2": 7.04, "asymmetry": 0.69, "isotope": "115In", "quadrupole_coupling_size_MHz": 131, "highest_NQR_line_MHz": 21.0}, "Br1": {"Vzz_1e21_V_per_m2": 28.3, "asymmetry": 0.14, "isotope": "79Br", "quadrupole_coupling_size_MHz": 212, "highest_NQR_line_MHz": 106}, "Br2": {"Vzz_1e21_V_per_m2": 36.0, "asymmetry": 0.33, "isotope": "79Br", "quadrupole_coupling_size_MHz": 269, "highest_NQR_line_MHz": 137}, "Br3": {"Vzz_1e21_V_per_m2": 27.4, "asymmetry": 0.1, "isotope": "79Br", "quadrupole_coupling_size_MHz": 204, "highest_NQR_line_MHz": 102}, "Br4": {"Vzz_1e21_V_per_m2": 34.6, "asymmetry": 0.47, "isotope": "79Br", "quadrupole_coupling_size_MHz": 258, "highest_NQR_line_MHz": 134}, "Br5": {"Vzz_1e21_V_per_m2": 29.7, "asymmetry": 0.18, "isotope": "79Br", "quadrupole_coupling_size_MHz": 222, "highest_NQR_line_MHz": 112}, "Br6": {"Vzz_1e21_V_per_m2": 29.2, "asymmetry": 0.17, "isotope": "79Br", "quadrupole_coupling_size_MHz": 218, "highest_NQR_line_MHz": 110}}}, "ground_state": {"method": "r²SCAN+rVV10", "program": "dft", "energy_above_hull_meV_per_atom": 52, "magnetic_order": "none"}, "notes_on_the_results": {"notes": ["By Löwdin's projections in the DFT code, Au's d orbitals hold 9.75 electrons, and dxy + dx²−y² − (dxz + dyz)/2 − dz² is +0.21, with z along the axis of Vzz. These counts move charge from anions to cations, so they compare only between sites with like neighbours, and to about 0.03 electron. A positive imbalance makes Vzz more positive, but uneven p orbitals, which aren't counted, often outweigh it.", "The gradient at Au is less sure than the known error says. Those of linear gold(I) were 11 to 38% too small, and those of square-planar gold(III) up to 1.9 mm/s off, most of all where the measured one is near zero.", "The remaining notes are on the crystal's structure and ground state.", "The crystal's relaxation moved far from the starting structure."]}, "run_times": {"this_property": ["r²SCAN+rVV10 single point with electric field gradients (10 atoms, 5×5×5 k-mesh): 77 s on 4 vCPUs (Intel Xeon).", "r²SCAN+rVV10 single point (10 atoms, 5×5×5 k-mesh): 32 s on 16 vCPUs (Intel Xeon).", "Together these used 14 vCPU-minutes."]}}